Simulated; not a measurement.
{"formula": "SrCa2BiN", "space_group": "P4/mmm", "property": "refractive index and optical absorption", "method": {"name": "r²SCAN+rVV10 by independent particles, moved to HSE06's gap, without excitons, local fields, phonons or spin–orbit coupling", "program": "dft", "known_error": "In our test on PbTe, whose gap spin–orbit coupling nearly closes, this method falsely made it a solar cell of 28% efficiency."}, "notes": ["If p, d or f levels of Bi form a band edge, spin–orbit coupling mixes them, which can shrink the spread between polarisations.", "The onsets share the error of HSE06's gap. In our tests on 56 compounds of Tl, Pb or Bi, HSE06 without spin–orbit coupling missed the measured gap by 0.5 eV on average, and was usually too wide.", "The remaining notes are on the crystal's structure and ground state.", "The ground state's two gaps alone don't show whether spin–orbit coupling has inverted the bands.", "Without spin–orbit coupling, the gap in r²SCAN+rVV10 of a compound of Pb, Bi or Po can be far wider than the real one, as it is in PbTe and Bi₂Te₃.", "With spin–orbit coupling a gap in r²SCAN+rVV10 is usually too narrow, unless the bands are inverted, so it needn't be nearer the real one than the gap without."], "caution": "Some of these results are doubtful; see the notes after them.", "structure": {"cell": {"a": 4.905, "c": 5.155}, "sites": [["Sr", "1a", 0, 0, 0], ["Ca", "2e", 0, 0.5, 0.5], ["Bi", "1c", 0.5, 0.5, 0], ["N", "1b", 0, 0, 0.5]], "relaxed_in": "r²SCAN+rVV10", "starting_structure": "a calculated one from the Alexandria database"}, "values": {"refractive_index_at_long_wavelengths": 3.02, "electronic_permittivity": 9.13, "refractive_index_at_589_nm": 3.42, "refractive_index_at_589_nm_by_polarisation": {"across c": 3.41, "along c": 3.43}, "birefringence_at_long_wavelengths": 0.164, "birefringence_at_589_nm": 0.013, "abbe_number": null, "onset_of_direct_absorption_at_1_per_μm_eV": 0.87, "onset_above_band_gap_eV": 0.04, "onset_of_direct_absorption_at_10_per_μm_eV": 2.19, "direct_absorption_at_589_nm_per_μm": 8.3, "efficiency_of_an_ideal_solar_cell_0.5_μm_thick_by_direct_absorption_percent": 25.6}, "ground_state": {"method": "r²SCAN+rVV10", "program": "dft", "energy_above_hull_meV_per_atom": 20, "magnetic_order": "none"}, "notes_on_the_results": {"notes": ["Spin–orbit coupling takes much of HSE06's gap, so this spectrum, which lacks it, may be far from the real one.", "Every transition is moved up by 0.35 eV, which makes the least direct gap 0.83 eV, as in HSE06. That is also its band gap.", "The transition across r²SCAN+rVV10's least direct gap, at Γ, is allowed: its Kane energy 2|p|²/m is 1.70 eV, as a mean over polarisations (0.00 across c and 5.1 along c).", "Some polarisation reaches 1 per μm at 0.83 eV, and at 1.02 eV all of them do, a spread of 0.19 eV. By axis, it is first reached at 1.02 eV across c and 0.83 eV along c.", "Up to 8 eV, the mean ε₂, smoothed, has a peak of 15 at 4.5 eV.", "Light of 589 nm lies above the direct gap, so the index there is the real part of a complex one, which we haven't tested and which can change fast with the wavelength. The mean index rises by 0.2880 from 656 to 486 nm, for an Abbe number of 8.4, which doesn't count, since the crystal absorbs at or near those wavelengths.", "Sunlight (AM1.5G) offers 52.9 mA/cm² above the band gap of 0.83 eV, of which a film 500 nm thick on a mirror, with no reflection at its front, absorbs 51.1. With only the radiative loss of a perfect absorber with that gap, a film's efficiency would be 25.6%.", "Spin–orbit coupling, which is left out, narrows the least direct gap by 0.47 eV, and may move the onsets by as much. The absorption at 589 nm could then be much stronger. A solar cell's efficiency could be far from this one.", "Spin–orbit coupling may invert these bands, which would make this spectrum's edge false."]}, "run_times": {"this_property": ["HSE06 single point (5 atoms, 128 k-points): 11 s on 16 vCPUs (AMD EPYC).", "r²SCAN+rVV10 single point with independent-particle optics, 2 runs (5 atoms, 250 k-points): 11 s (1 k-point for the optics, 23 empty bands) and 63 s (39 empty bands) on 4 vCPUs (AMD EPYC).", "Together these used 7.9 vCPU-minutes."]}}